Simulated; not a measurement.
{"formula": "K2PtCl6", "space_group": "Fm-3m", "property": "point defect", "of": {"defect": "K vacancy"}, "method": {"name": "HSE06 supercell at one k-point, with the atoms held where r²SCAN+rVV10 left them after a search in PBEsol, and corrected for its size", "program": "VASP 6.6.1, with our DFT code for the band gap and the permittivities, and pydefect 0.10.1 for the correction", "known_error": "This sort of defect wasn't checked systematically, but donors' levels deeper than 0.1 eV were 0.3 eV from measured ones on average, and anion vacancies' 0.5 eV; it binds localised holes less deeply than our study in r²SCAN, by up to 2 eV in the widest gaps."}, "notes": ["Charges from +1 to −1 were calculated, in a supercell of 54 atoms whose images lie 11.8 Å apart. There, at one mean-value k-point, away from Γ, VASP relaxed six defect structures with PBEsol, and then, with r²SCAN+rVV10, the best at each charge that the defect held. A relaxation stops, often at its first step in the second functional, once it is predicted to gain under 4 meV more in the first or 8 meV in the second, and that gain is counted. One that runs out of steps may have up to 50 meV left. The size correction (after Kumagai and Oba) uses a static permittivity of 6.7.", "In such a compound of Pt, HSE06's gap may be too wide as well as too narrow, and the levels' depths err with it.", "The remaining notes are on the crystal's structure and ground state.", "In our tests on compounds of Rh, Ir, Pd, Pt or Au with oxygen or a halogen, the gap in r²SCAN+rVV10 was typically 30 to 50% narrower than HSE06's, which may itself be too wide.", "With spin–orbit coupling a gap in r²SCAN+rVV10 is usually too narrow, so it needn't be nearer the real one than the gap without."], "caution": "Some of these results are doubtful; see the notes after them.", "structure": {"cell": {"a": 9.661}, "sites": [["K", "8c", 0.25, 0.25, 0.25], ["Pt", "4a", 0, 0, 0], ["Cl", "24e", 0.2407, 0, 0]], "relaxed_in": "r²SCAN+rVV10", "starting_structure": "a measured one from the Crystallography Open Database"}, "values": {"host_band_gap_eV": 3.07, "stable_charges": [0, -1], "further_charges_may_be_stable": true, "transition_levels": [{"charges": "0/-1", "above_valence_band_eV": null, "below_conduction_band_eV": null}]}, "ground_state": {"method": "r²SCAN+rVV10", "program": "our DFT code", "energy_above_hull_meV_per_atom": 0, "magnetic_order": "none"}, "notes_on_the_results": {"notes": ["VASP then ran HSE06 on two of the defect's structures and on the perfect cell, with the atoms held. Those are the states that were stable in r²SCAN or might become so, and the hybrid hasn't tested any other charge. The valence-band top is the perfect cell's highest level, moved by r²SCAN's step from its k-point to the true top, and the gap of 3.1 eV is HSE06's by our DFT code. These values leave out spin–orbit coupling, which narrows the ground state's gap by 0.13 eV.", "As the Fermi level rises through the gap, the defect's charge goes from 0 to −1. (0/−1) isn't settled: at a charge of 0, the study in r²SCAN, with self-interaction taken out, traps its hole, and the hybrid binds it less than that study does, and by under 0.6 eV if at all, on a structure from that study. It isn't known whether the defect can turn positive.", "Counting from the valence-band top, the study from r²SCAN+rVV10's energies, in the same gap, has (0/−1) at 0.89 eV. That study's energy at a charge of 0 isn't plain r²SCAN's, whose self-interaction tends to spread a carrier. The trapped hole's energy is taken from its orbital, as calculated in the same structure without that carrier.", "At a charge of −1, its 12 nearest Cl (at first 3.42 Å away) move about 0.05 Å outwards.", "With self-interaction taken out, the study in r²SCAN traps a hole 0.89 eV from the valence-band top, at a charge of 0. Methods can differ by half an eV or more on such a carrier, even on one structure.", "These further numbers aren't settled. A state at a charge of 0 isn't counted, since a carrier is bound less than in r²SCAN with its self-interaction taken out. If it is counted, then by HSE06's own states, at 0 and −1, (0/−1) lies 0.40 eV above the valence-band top.", "No starting structure put a second hole into the first one's distortion, so a state with two may lie lower than any here, which would deepen its level or add one.", "The remaining notes are on the crystal's structure and ground state.", "An estimate puts this formula's other structure higher. It rests on a stored DFT result in our DFT code's r²SCAN, shifted by a fit to the scale of our DFT code's r²SCAN+rVV10. Only the shift depends on a structure that a learned potential relaxed."]}, "run_times": {"this_property": ["Our DFT code, r²SCAN single point, 2 runs (9 atoms): 4 s (4×4×4 k-mesh) and 6 s (6×6×6 k-mesh) on 4 vCPUs (AMD EPYC).", "Our DFT code, r²SCAN single point with band energies, 2 runs (9 atoms, 4×4×4 k-mesh): 5 s (bands at 20 k-points) and 6 s (bands at 3 k-points) on 4 vCPUs (AMD EPYC).", "Our DFT code, HSE06 single point (9 atoms, 4×4×4 k-mesh): 14 s on 16 vCPUs (Intel Xeon).", "Our DFT code, r²SCAN single point with band energies (9 atoms, 5×5×5 k-mesh, bands at 4 k-points): 5 s on 4 vCPUs (Intel Xeon).", "Our DFT code, r²SCAN DFPT Γ-point phonons, permittivity and Born charges with their ground state (9 atoms, 4×4×4 k-mesh, further k-points of its own for the field's response): 19 s on 16 vCPUs (Intel Xeon).", "pydefect, finite-size charge corrections, 17 runs: 1 to 3 s each on 4 vCPUs, summing to 43 s.", "Its runs, timed or not, include those on the perfect crystal, and the semilocal search for the defect's structures."]}}